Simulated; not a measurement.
{"step": "Ir(MeCp)(cod)* → Ir(MeCp)* + cod*", "abbreviations": {"MeCp": "methylcyclopentadienyl, C6H7", "cod": "1,5-cyclooctadiene, C8H12"}, "face": "Ir(211)", "about": "Part of a network of reactions for the thermal atomic layer deposition of Ir on itself. The slab was cut from the crystal at rev-vdW-DF2's lattice (a = 3.859 Å), and is 8.5 Å thick, with its lowest 50% of atoms held. It has (111) terraces three atoms wide, between (100) steps. In rev-vdW-DF2's tests of this slab with Cl, CO and an adatom, a finer k-mesh than the energies' moved an energy of adsorption by up to 0.008 eV (0.4%), a wider cell (where the site was the same) by 0.009 eV (0.5%), and more held layers by 0.02 eV (1.2%), where the percentages are of those energies' mean size.", "method": "Plane-wave PAW DFT in our DFT code. rev-vdW-DF2 made the structures and vibrations, from starts that learned potentials proposed, and r²SCAN+rVV10, optB88-vdW and RPBE are single points on those structures. optB88-vdW is close kin to rev-vdW-DF2, so their agreement shows little, and RPBE has no dispersion, so it binds large fragments too weakly. A star marks what is adsorbed. Each fragment is alone in its cell on a clean face, where a film that grows is crowded and rough. Energies are electronic, with no zero-point energy unless they say so. The slab is Ir120, with its lowest 60 atoms held, in a cell of 1.82 nm² by 27.5 Å, with a dipole correction. Its k-mesh is 2×2 shifted for structures and 2×2 shifted for energies, which are extrapolated from a Gaussian smearing of 0.2 eV. Each energy had a search for lower electronic states. rev-vdW-DF2's also tested for a magnet, and the other methods have spin only where it found one. Wavenumbers are with the slab held still, so by the reduced mass the stretch of a bond to one of its atoms is too low, by up to about half where that atom is much the lighter. Reactants and products are each at their lowest found, and apart, from runs that aren't among those timed here. For a metal complex that any cycle doses, a whole silane, H2, O2, O3 and N2O, that is only among the forms in which it lands from the gas. Free molecules and solids were relaxed in rev-vdW-DF2 too, in cells and meshes of their own, and each method has one cutoff for them and the slab. Atoms count as bonded within 1.22 times the sum of their covalent radii plus 0.1 Å, and hollows of different stacking aren't told apart.", "search": "The learned potential PET-MAD began 64 scans, and refined the lowest, which it also tried at 24 other places. Another learned potential climbed from 32 copies of the lowest tops. DFT tried 1 of the lowest paths, and a lower one may exist. Moves between sites and conformers are taken to be faster than the step. One calculator jumped between all these structures, which is the likely cause of any warning on its trajectory's energy.", "known_errors": ["Against 15 barriers of small molecules on Ru, Rh, Ir and NiAl, derived from measurements (three are those of functionals that match molecular beams, one of them RPBE), the mean absolute error was 0.41 eV (46% of the mean size) in rev-vdW-DF2, 0.50 (55%) in r²SCAN+rVV10, 0.35 (39%) in optB88-vdW and 0.16 (18%) in RPBE. On average rev-vdW-DF2 put the 7 from the gas 0.56 eV (77%) too low, the 5 splittings on the surface 0.29 eV (31%) too low and the 3 recombinations 0.28 eV (22%) too high. In rev-vdW-DF2, 29 differences between them of over 0.2 eV (0.87 on average) were 58% off, and 86% had the right sign. So rev-vdW-DF2 missed our pass mark (0.2 eV and 25%, with differences under 50% off and 85% right in sign). RPBE met it. Trends between faces are barely tested. No measured case had a halogen, a precursor or a large ligand, or was on Mo or a silicide.", "In all 26 whole reactions that were checked against tabulated enthalpies (of metal halides, carbonyls and RuO₄), all four methods put the way from the gaseous precursor to the film too far uphill, by a mean 1.6 to 1.9 eV a molecule (47% to 57% of the mean size). Their spread doesn't show this error, and how it's shared among the steps is unknown.", "A random 162 steps were searched again on PET-MAD alone, about three times as hard and from another seed. In rev-vdW-DF2 its top was over 0.1 eV lower (about 14% of a typical barrier) in 24, and that much higher in 11. Only 10 of the lower ones were converged saddles that lead to the products, and those were at most 0.5 eV lower.", "As a test of the program alone, VASP made r²SCAN+rVV10 single points on the same structures for 1099 steps of smaller fragments without spin. Its barriers differed from our DFT code's by a mean 0.004 eV (0.6% of their mean size), and by at most 0.03."], "top_above_the_reactants_eV": {"rev-vdW-DF2": 0.78, "r²SCAN+rVV10": 0.72, "optB88-vdW": 0.82, "RPBE": 0.85, "range": "0.13 eV, 16% of their mean size (0.10 eV without RPBE)"}, "top_above_the_free_molecule_eV": {"rev-vdW-DF2": -3.58, "r²SCAN+rVV10": -4.35, "optB88-vdW": -3.43, "RPBE": -0.28, "range": "4.07 eV, 140% of their mean size (0.92 eV without RPBE)", "signs": "agree"}, "reaction_energy_eV": {"rev-vdW-DF2": -1.41, "r²SCAN+rVV10": -1.58, "optB88-vdW": -1.47, "RPBE": -2.03, "range": "0.62 eV, 38% of their mean size (0.17 eV without RPBE)", "signs": "agree"}, "rates": {"about": "By transition-state theory, at kT/h over the highest in free energy of the top and the two sides, with no tunnelling, diffusion or count of equivalent paths. Where two fragments meet, a constant is per site, and is to be multiplied by both coverages. The adsorbate's atoms vibrate harmonically on a rigid slab, with imaginary modes and those under 50 cm⁻¹ raised to that, which understates the entropy of what is loosely bound.", "°C": [200, 300, 400], "forward": {"rev-vdW-DF2_zero_point_change_to_the_top_eV": -0.07, "rev-vdW-DF2_prefactor_over_the_top_at_300_°C_per_s": "1.8e+13", "log10_rate_constant_per_s": {"rev-vdW-DF2": [5.6, 7.0, 8.0], "r²SCAN+rVV10": [6.3, 7.6, 8.5], "optB88-vdW": [5.2, 6.7, 7.7], "RPBE": [4.9, 6.4, 7.5], "range": [1.4, 1.2, 1.0], "range_without_RPBE": [1.1, 0.9, 0.8]}}, "backward": {"rev-vdW-DF2_zero_point_change_to_the_top_eV": -0.16, "rev-vdW-DF2_prefactor_over_the_top_at_300_°C_per_s": "2.4e+11", "log10_rate_constant_per_s": {"rev-vdW-DF2": [-10.3, -6.5, -3.9], "r²SCAN+rVV10": [-11.5, -7.5, -4.7], "optB88-vdW": [-11.3, -7.4, -4.6], "RPBE": [-17.7, -12.6, -9.0], "range": [7.4, 6.1, 5.1], "range_without_RPBE": [1.2, 1.0, 0.8]}}, "from_the_gas": {"about": "Of an ideal gas that is trapped at every collision, and then either leaves or takes this step, on 15 sites a nm².", "collisions_per_site_and_s_at_10_Pa": [4100.0, 3800.0, 3500.0], "log10_chance_per_collision": {"rev-vdW-DF2": [0.0, 0.0, 0.0], "r²SCAN+rVV10": [0.0, 0.0, 0.0], "optB88-vdW": [0.0, 0.0, 0.0], "RPBE": [-2.5, -3.2, -3.6], "range": [2.5, 3.2, 3.6], "range_without_RPBE": [0.0, 0.0, 0.0]}}}, "in_rev-vdW-DF2": {"apart": {"Ir(MeCp)(cod)*": "Ir to 4 Ir; C to 1 Ir (×6)", "Ir(MeCp)*": "Ir to 5 Ir", "cod*": "C to 1 Ir (×4)"}, "along_the_path": {"before": {"eV_against_the_top_on_the_structures_mesh": -0.58, "parting_Ir1–C32_Å": 2.6, "bonded": "Ir to 5 Ir; C to 1 Ir (×8)"}, "top": {"eV_against_the_top_on_the_structures_mesh": 0.0, "parting_Ir1–C32_Å": 3.24, "bonded": "Ir to 5 Ir; C to 1 Ir (×7)"}, "after": {"eV_against_the_top_on_the_structures_mesh": -0.45, "parting_Ir1–C32_Å": 3.63, "bonded": "Ir to 5 Ir; C to 1 Ir (×7); C to 2 Ir; H to 1 Ir"}}, "at_the_top": {"bonds_to_the_slab_Å": {"Ir1–Ir(s)": [2.54, 2.59, 2.65, 2.69, 2.98], "C6–Ir(s)": [2.22], "C9–Ir(s)": [2.12], "C11–Ir(s)": [2.18], "C13–Ir(s)": [2.2], "C15–Ir(s)": [2.14], "C25–Ir(s)": [2.11], "C27–Ir(s)": [2.25]}, "own_bonds_Å": {"C2–C6": 1.5, "Ir1–C7": 2.19, "C6–C7": 1.53, "C7–C9": 1.53, "C9–C11": 1.52, "C6–C13": 1.45, "C11–C13": 1.48, "C15–C17": 1.45, "C17–C19": 1.53, "C19–C22": 1.55, "C22–C25": 1.51, "C25–C27": 1.45, "C27–C29": 1.53, "C15–C32": 1.52, "C29–C32": 1.53}, "bader_charge_e": -0.31, "bader_charges_e": {"Ir1": 0.11, "C2": 0.02, "C6": -0.06, "C7": -0.13, "C9": -0.1, "C11": -0.1, "C13": -0.11, "C15": -0.1, "C17": -0.1, "C19": 0.04, "C22": 0.04, "C25": -0.11, "C27": -0.12, "C29": 0.05, "C32": 0.05}, "work_function_eV": {"clean": 5.53, "with_it": 4.22}, "d_band_centre_of_the_bonded_atoms_when_clean_eV": -2.08, "largest_move_of_a_slab_atom_Å": 0.23, "wavenumbers_cm-1": "91i 68 77 91 105 123 130 140 159 171 181 193 203 215 224 259 283 319 327 365 392 399 439 451 477 517 535 569 602 627 654 697 709 741 791 796 798 812 825 839 841 867 886 888 910 931 952 956 972 976 989 992 998 1007 1062 1103 1117 1127 1172 1175 1177 1192 1199 1201 1217 1245 1259 1266 1297 1304 1320 1338 1339 1345 1349 1353 1375 1400 1403 1407 1415 1426 1443 2520 2743 2837 2841 2859 2876 2890 2896 2906 2927 2935 2955 2958 2968 2986 3001 3004 3026 3063", "structure_Å": "Ir1 0.00 0.00 0.81; C2 3.21 1.20 2.76; H3 2.67 2.02 2.23; H4 2.72 1.10 3.75; H5 4.25 1.52 2.92; C6 3.13 -0.10 2.00; C7 1.78 -0.78 1.83; H8 1.27 -0.79 2.83; C9 2.18 -2.19 1.39; H10 1.46 -2.99 1.61; C11 3.62 -2.45 1.82; H12 3.80 -3.27 2.52; C13 4.16 -1.11 2.13; H14 5.06 -0.97 2.72; C15 -3.22 1.01 2.21; H16 -3.58 2.05 2.35; C17 -4.30 0.11 1.86; H18 -5.22 0.67 1.63; C19 -4.66 -1.19 2.57; H20 -4.64 -0.92 3.65; H21 -5.72 -1.38 2.33; C22 -3.95 -2.57 2.42; H23 -4.55 -3.18 1.73; H24 -4.02 -3.09 3.40; C25 -2.51 -2.65 1.95; H26 -2.18 -3.74 1.96; C27 -1.47 -1.73 2.34; H28 -0.49 -2.21 2.40; C29 -1.73 -0.74 3.48; H30 -0.82 -0.72 4.10; H31 -2.51 -1.18 4.13; C32 -2.09 0.71 3.18; H33 -2.35 1.19 4.15; H34 -1.19 1.25 2.82; Ir(s) -0.48 1.54 -1.29; Ir(s) 0.11 -1.19 -1.44; Ir(s) 1.96 0.67 -0.74; Ir(s) -2.71 1.05 0.13; Ir(s) -2.06 -1.62 0.18; Ir(s) 4.29 -0.21 0.12; Ir(s) 2.51 -2.08 -0.70; Ir(s) 4.85 -2.97 0.10"}}, "notes": ["Whatever has over nine atoms other than H is in a wider cell than the rest. Each energy is taken against its own cell's clean slab."], "doubts": ["Some of these results are doubtful; see the notes after them."], "notes_on_the_results": {"doubts": ["Ir(MeCp)(cod)* has a ring that lies on the slab, and holds its Ir by only one carbon, so it's well on the way to splitting."]}, "run_times": ["a search for a fragment's poses with the learned potential PET-MAD (154 atoms): 2,899 s on 16 vCPUs (Intel Xeon).", "a search for a step's saddles with the learned potential PET-MAD (154 atoms): 9,112 s on 16 vCPUs (AMD EPYC).", "rev-vdW-DF2 search for a saddle and its ends in our DFT code, with the learned potential PET-MAD choosing the steps, 2 runs (154 atoms): 808 to 2,192 s each on 16 vCPUs (AMD EPYC).", "rev-vdW-DF2 relaxation of a slab in our DFT code (120 atoms): 117 s on 16 vCPUs (AMD EPYC).", "rev-vdW-DF2 single point on a slab in our DFT code, with a search for lower electronic states, 3 runs (120 to 154 atoms): 104 to 699 s each on 16 vCPUs (AMD EPYC).", "r²SCAN+rVV10 single point on a slab in our DFT code, with a search for lower electronic states, 2 runs (120 to 154 atoms): 311 to 922 s each on 16 vCPUs (AMD EPYC, Intel Xeon).", "optB88-vdW single point on a slab in our DFT code, with a search for lower electronic states, 2 runs (120 to 154 atoms): 120 to 142 s each on 16 vCPUs (AMD EPYC).", "RPBE single point on a slab in our DFT code, with a search for lower electronic states, 2 runs (120 to 154 atoms): 76 to 105 s each on 16 vCPUs (AMD EPYC).", "searches for saddles and their ends with a learned potential, and not DFT (154 atoms): 58 s on one shared H100.", "rev-vdW-DF2 force constants of an adsorbate by finite differences in our DFT code, 6 runs (154 atoms): 1,226 to 5,298 s each on 16 vCPUs (AMD EPYC, Intel Xeon)."]}